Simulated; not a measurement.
{"property": "how strain changes a hop's barrier", "host": "bixbyite Y2O3", "formula": "Y2O3", "defect": "an interstitial In", "symbol": "In_i", "method": "Plane-wave PAW DFT, in a supercell of 160 sites with one k-point away from Γ, Gaussian smearing of 0.01 eV and no symmetry, at 0 K and without vibrations, dispersion or spin–orbit coupling. The starts are the lowest form and the highest saddle of the lowest path for long-range travel that a search with elastic bands had found in r²SCAN, without strain and with an older build. r²SCAN relaxed the atoms to 0.005 eV/Å without strain, and to 0.01 at each strain of the series. The saddle, to twice those forces, came from a minimum-mode search that tested its curvature and order once but not its ends, and was mostly followed by relaxations across that mode and our own Newton steps along it. HSE06 and PBEsol each moved the atoms again, without strain. Each method has its own lattice and elastic constants, and its cutoff's middle is 570 eV in r²SCAN, 510 eV in HSE06 and 510 eV in PBEsol. Each relaxed cell was searched for lower electronic states. A strained one starts from the unstrained structure and magnetic order, so another form may come lower under strain. Dipoles come from the stress less the perfect supercell's, averaged over the defect's own symmetry. Charged formation energies have Kumagai and Oba's correction, with r²SCAN's static permittivity and its slope in the strain. Their dipoles take the band edge's own slope, in place of the program's estimated offset. A barrier is a plain difference of energies.", "known_error": "This kind missed its check against measurements. The main methods missed five measured migration volumes, all small, by 93% of their mean size on average. Only one was in a host with a gap, germanium, where r²SCAN has the right sign but over twice the size. No saddle's anisotropy was checked. A migration volume can depend on the supercell's size, mostly in oxides and Ge. In r²SCAN a larger supercell changed 13 of 77 migration volumes by over 10% and 0.5 Å³, with a median of 19% among those. Ten of them were among the 32 in oxides, and two among the five in Ge.", "definitions": "Strain and stress are positive in tension. The conventional cell's a lies along x and its b in the plane of x and y, and tensors are listed as xx, yy, zz, yz, xz and xy. The elastic dipole is minus the formation energy's slope in the strain, with the atoms' chemical potentials fixed. The relaxation volume is that energy's slope in the pressure, where 1 Å³ is 6.24 meV/GPa. It's the crystal's change of volume at a fixed number of sites. An atom's listed neighbours are only its nearest, and may leave out bonds that are over about a tenth longer. A charged defect's values depend on where its electrons go, and have the Fermi level tied to the valence band's top unless they name the conduction band. Where a strain splits either edge, dipoles and slopes take its mean. The barrier is the saddle's energy over the lowest form's, which needn't lie beside it, and leaves out the defect's formation. The migration dipole is the saddle's less the mean over the lowest form's orientations, and a positive migration volume means that pressure raises the barrier. Under biaxial strain the crystal is a film on the named plane with a free face, and under uniaxial stress a bar along the named direction with free sides, both by linear elasticity. Slopes are for the printed orientation under each equivalent plane or direction. The series takes at each sign the one that lowers the energy most, as if the defect could turn, and does so for the form and the saddle separately, so it gives the easiest copy of this hop, which needn't be enough for long-range travel. The barrier's slopes hold only while a strain splits the lowest form's orientations by less than kT.", "notes": ["This charge needn't be the stable one at a given Fermi level.", "The series changes the barrier by more than the margin at which the search met another form. No such rival was strained, so at the larger strains this needn't be the barrier to travel."], "host_crystal": {"space_group": "Ia-3", "a_b_c_Å": {"r²SCAN": [10.609, 10.609, 10.609], "HSE06": [10.587, 10.587, 10.587], "PBEsol": [10.544, 10.544, 10.544]}, "volume_per_atom_Å3": {"r²SCAN": 14.93, "HSE06": 14.83, "PBEsol": 14.65}, "bulk_modulus_GPa": {"r²SCAN": 149, "HSE06": 149, "PBEsol": 149}, "elastic_constants_in_r²SCAN_GPa": {"C11": 223, "C12": 112, "C44": 75}, "band_gap_eV": {"r²SCAN": 4.67, "HSE06": 5.69, "PBEsol": 4.12}, "gap_under_pressure_meV_per_GPa": {"r²SCAN": 27.2, "HSE06": 28.9, "PBEsol": 25.6}}, "lowest_form": {"charge": 1, "net_spin_μB": 0, "structure_in_r²SCAN": {"point_group_within_0.1_Å": "3", "in_words": "One In lies between the sites, with 3 O at 2.19 Å and 4 Y at 2.77 to 2.79 Å. One Y has 3 O at 2.17 Å, 3 O at 2.52 Å and 1 In at 2.77 Å, and lies 0.82 Å from a site of Y, which in the perfect crystal has 6 neighbours at a mean 2.28 Å.", "nearest_atoms_Å": ["Y -0.80 -0.80 0.80", "In 0.80 0.80 -0.80", "O -1.95 0.73 1.82", "O 0.73 -1.82 1.95", "O -1.82 -1.95 -0.73", "O 0.88 0.99 1.38", "O -1.38 0.88 -0.99", "O 0.99 -1.38 -0.88", "Y 2.40 -0.30 -2.79", "Y -0.30 2.79 -2.40", "Y 2.79 2.40 0.30"]}, "Bader_charges_and_volumes_in_r²SCAN": "In +0.72 e and 17.6 Å³; Y +2.14 e and 13.1 Å³; the perfect host's O -1.47 e and 16.2 Å³; the perfect host's Y +2.21 e and 12.9 Å³", "elastic_dipole_eV": {"r²SCAN": [17.7, 17.7, 17.7, -3.4, -3.4, 3.4], "HSE06": [18.0, 18.0, 18.0, -3.8, -3.8, 3.8], "PBEsol": [17.5, 17.5, 17.5, -3.1, -3.1, 3.1]}, "relaxation_volume_Å3": {"r²SCAN": 19.1, "HSE06": 19.4, "PBEsol": 18.9}, "relaxation_volume_with_the_Fermi_level_at_the_conduction_band_Å3": {"r²SCAN": 23.4, "HSE06": 24.0, "PBEsol": 23.0}}, "saddle": {"charge": 1, "net_spin_μB": 0, "structure_in_r²SCAN": {"point_group_within_0.1_Å": "2", "in_words": "One In lies between the sites, with 2 O at 2.06 to 2.07 Å and 6 Y at 2.80 to 2.97 Å. The host's other largest moves are Y by 0.33 Å.", "nearest_atoms_Å": ["In 0.00 0.00 0.00", "O -1.13 1.15 -1.29", "O 1.13 -1.15 -1.29", "Y 0.00 0.00 2.80", "Y -0.35 2.84 0.43", "Y 0.35 -2.84 0.43", "Y 2.86 -0.02 0.49", "Y -2.86 0.02 0.49", "Y 0.00 0.00 -2.97"]}, "Bader_charges_and_volumes_in_r²SCAN": "In +0.67 e and 17.5 Å³", "elastic_dipole_eV": {"r²SCAN": [19.0, 21.8, 25.6, 0.0, 0.0, -1.9], "HSE06": [19.1, 22.1, 26.1, 0.0, 0.0, -1.7], "PBEsol": [18.6, 21.3, 24.8, 0.0, 0.0, -2.1]}, "relaxation_volume_Å3": {"r²SCAN": 23.8, "HSE06": 24.1, "PBEsol": 23.3}, "relaxation_volume_with_the_Fermi_level_at_the_conduction_band_Å3": {"r²SCAN": 28.2, "HSE06": 28.7, "PBEsol": 27.4}}, "hop": {"largest_moves_between_its_ends": "In by (1.4, 2.0, 0.0) Å", "barrier_eV": {"r²SCAN": 1.02, "HSE06": 1.02, "PBEsol": 0.91}, "migration_dipole_eV": {"r²SCAN": [1.2, 4.1, 7.9, 0.0, 0.0, -1.9], "HSE06": [1.0, 4.1, 8.0, 0.0, 0.0, -1.7], "PBEsol": [1.1, 3.8, 7.2, 0.0, 0.0, -2.1]}, "migration_volume_Å3": {"r²SCAN": 4.7, "HSE06": 4.7, "PBEsol": 4.4}, "slopes_of_the_barrier": {"meV_per_%_of_biaxial_strain": {"(0 0 1)": {"r²SCAN": 26, "HSE06": 27, "PBEsol": 25}, "(0 1 0)": {"r²SCAN": -50, "HSE06": -51, "PBEsol": -44}, "(1 0 0)": {"r²SCAN": -107, "HSE06": -111, "PBEsol": -100}}, "meV_per_%_of_strain_under_uniaxial_stress": {"[1 1 0]": {"r²SCAN": 34, "HSE06": 32, "PBEsol": 35}, "[1 -1 0]": {"r²SCAN": -13, "HSE06": -10, "PBEsol": -15}, "[1 0 -1], [1 0 1]": {"r²SCAN": -20, "HSE06": -20, "PBEsol": -18}, "[0 1 -1], [0 1 1]": {"r²SCAN": -43, "HSE06": -44, "PBEsol": -40}}}, "classical_rates_with_an_assumed_prefactor_of_1e13_per_s": {"at_400_°C": {"log10_of_hops_per_s": {"r²SCAN": 5.4, "HSE06": 5.3, "PBEsol": 6.2}, "factor_at_1_GPa_of_pressure": {"r²SCAN": 0.6, "HSE06": 0.6, "PBEsol": 0.62}, "range_of_the_methods_in_decades": 0.9}}}, "agreement_of_the_methods": "Each of the defect's volumes and slopes has 3 methods. Of the 12 that aren't close to zero, they agree on every sign, and their range is a median 9% of the largest size.", "series_in_r²SCAN": {"hydrostatic_pressure": {"volume_change_%": [-1.5, 0.0, 1.5], "pressure_GPa": [2.31, 0.0, -2.16], "lowest_form": {"mean_distance_from_In_to_its_3_nearest_O_Å": [2.174, 2.185, 2.196]}, "saddle": {"mean_distance_from_In_to_its_2_nearest_O_Å": [2.059, 2.065, 2.072]}, "barrier_eV": [1.088, 1.019, 0.956]}, "biaxial_strain_on_(0 0 1)_unless_another_is_named": {"strain_%": [-2.0, -1.0, 0.0, 1.0, 2.0], "stress_GPa": [-4.7, -2.29, 0.0, 2.16, 4.2], "volume_change_per_unit_strain": 0.99, "lowest_form": {"mean_distance_from_In_to_its_3_nearest_O_Å": [2.167, 2.178, 2.185, 2.192, 2.195]}, "saddle": {"plane": ["(0 0 1)", "(0 0 1)", null, "(1 0 0)", "(1 0 0)"], "mean_distance_from_In_to_its_2_nearest_O_Å": [2.048, 2.056, 2.065, 2.068, 2.074]}, "barrier_eV": [0.971, 0.994, 1.019, 0.901, 0.762]}, "uniaxial_stress_along_[1 1 0]_unless_another_is_named": {"strain_%": [-1.0, 0.0, 1.0], "stress_GPa": [-1.81, 0.0, 1.76], "volume_change_per_unit_strain": 0.4, "lowest_form": {"direction": ["[1 -1 0]", null, "[1 1 0]"], "mean_distance_from_In_to_its_3_nearest_O_Å": [2.176, 2.185, 2.182]}, "saddle": {"direction": ["[1 1 0]", null, "[0 1 -1]"], "mean_distance_from_In_to_its_2_nearest_O_Å": [2.066, 2.065, 2.066]}, "barrier_eV": [1.031, 1.019, 1.016]}}, "run_times": ["r²SCAN relaxation and search for lower states of the perfect supercell, in the DFT code (160 atoms): 117 s on 16 vCPUs (AMD EPYC).", "r²SCAN relaxation and search for lower states, in the DFT code (161 atoms): 249 s on 16 vCPUs (Intel Xeon).", "r²SCAN relaxations and searches for lower states under strain of the perfect supercell, in the DFT code, 6 runs (160 atoms): 215 to 550 s each on 16 vCPUs (AMD EPYC).", "r²SCAN relaxations and searches for lower states under strain, in the DFT code (161 atoms): 2,269 s on 16 vCPUs (AMD EPYC 9755).", "r²SCAN saddle search and search for lower states, in the DFT code (161 atoms): 1,010 s on 16 vCPUs (AMD EPYC).", "r²SCAN saddle searches and searches for lower states under strain, in the DFT code (161 atoms): 2,901 s on 16 vCPUs (AMD EPYC).", "HSE06 relaxation and search for lower states of the perfect supercell, in the DFT code (160 atoms): 39 s on one H200.", "HSE06 relaxation and search for lower states, in the DFT code (161 atoms): 54 s on one H100.", "HSE06 saddle search and search for lower states, in the DFT code (161 atoms): 43 s on one H100.", "PBEsol relaxation and search for lower states of the perfect supercell, in the DFT code (160 atoms): 136 s on 8 vCPUs (AMD EPYC).", "PBEsol relaxation and search for lower states, in the DFT code (161 atoms): 197 s on 8 vCPUs (AMD EPYC 9755).", "PBEsol saddle search and search for lower states, in the DFT code (161 atoms): 194 s on 8 vCPUs (AMD EPYC 9755)."]}